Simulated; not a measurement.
{"formula": "Yb2TcH6", "space_group": "Fm-3m", "property": "orbital make-up of the electronic states", "method": {"name": "r²SCAN, with Löwdin's projections of the states", "program": "our DFT code", "known_error": "In our tests on 61 crystals, our DFT code and VASP agreed within 0.05 eV on a centre and 1 point on a share nine times in ten, but another choice of orbitals often changes a share by 10 to 60% of itself, and typically moves a centre by 0.1 eV, or by 0.3 for an early metal's d and 0.7 for a metal's p."}, "notes": ["Our DFT code projects the states on free atoms' orbitals, made orthogonal by Löwdin's method, and our own script averages over energy, so counts and shares are approximate.", "A shell's centre is the mean energy of the middle 80% of its filled states, over all its element's atoms, and its marks are the means around their 10% and 90% points. Its count includes its share of the bonds, so a formally empty shell has one too.", "Energies are from the Fermi level, and states are counted down to −12 eV, or −17 for Yb 5d. A shell may have gaps between its marks, so its centre is a mean and needn't be a level. Weight in a distant band can pull a mark far out, and the centre too.", "Densities of states are of both spins, and are converged to about 5%, except beside narrow peaks and in dips. Those at the Fermi level are averaged over about 0.1 eV, so beside a steep edge they take in its tail.", "Most metals' empty p shells aren't projected on, so their neighbours' counts and shares take in part of that weight.", "The d shell of Yb is wide enough to take in part of the neighbours' states, so its weight in the filled states and at the Fermi level can be too high.", "These states are calculated without spin–orbit coupling, which would split Yb 4f.", "The remaining notes are on the crystal's structure and ground state.", "r²SCAN binds trivalent Yb too weakly, by about 0.6 eV for each Yb atom beyond its usual error, and divalent YbCl₂ by 0.4, in our tests against measurement. It also puts Yb's filled 4f levels too high, which narrows the gap of a compound of divalent Yb or closes it.", "r²SCAN can give a metal moments that are too large, or that the real one lacks, and can choose the wrong order."], "structure": {"cell": {"a": 7.088}, "sites": [["Yb", "8c", 0.25, 0.25, 0.25], ["Tc", "4a", 0, 0, 0], ["H", "24e", 0.2485, 0, 0]], "relaxed_in": "r²SCAN", "starting_structure": "a guess, made by putting other elements into another crystal's structure, and relaxing or resizing it with learned potentials"}, "values": {"filled_shells": {"Yb 5d": {"electrons_per_atom": 1.7, "centre_eV": -3.94, "lower_mark_eV": -6.3, "upper_mark_eV": -1.0}, "Yb 4f": {"electrons_per_atom": 13.5, "centre_eV": -1.05, "lower_mark_eV": -1.6, "upper_mark_eV": -0.5}, "Tc 4d": {"electrons_per_atom": 6.5, "centre_eV": -1.92, "lower_mark_eV": -5.4, "upper_mark_eV": -0.7}, "H 1s": {"electrons_per_atom": 1.1, "centre_eV": -4.59, "lower_mark_eV": -6.6, "upper_mark_eV": -2.9}}, "states_at_the_fermi_level_per_eV_per_atom": 1.2, "mean_states_per_eV_per_atom_in_ranges_from_the_fermi_level": {"−1.5 to 0 eV": 2.16, "−0.3 to 0 eV": 0.37, "0 to 0.3 eV": 0.37, "0 to 1.5 eV": 0.074}, "shares_at_the_fermi_level_percent": {"Yb 4f": 97, "Tc 4d": 2, "H 1s": 1, "Yb 5d": 1}, "states_at_the_fermi_level_per_eV_per_atom_of_its_element": {"Yb 5d": 0.033, "Yb 4f": 5.22, "Tc 4d": 0.19, "H 1s": 0.012}}, "ground_state": {"method": "r²SCAN", "program": "our DFT code", "energy_above_hull_meV_per_atom": 0, "magnetic_order": "antiferromagnetic"}, "notes_on_the_results": {"notes": ["Within 1.5 eV of the Fermi level the density of states, per eV and atom and averaged over about 0.1 eV, is highest (6.95) at −1.15 eV. It stays above half of that from −1.28 to −1.02 eV. Within 1.5 eV of the Fermi level it is lowest (0.000) at +0.95 eV."]}, "run_times": {"this_property": ["Our DFT code, r²SCAN single point with density of states (36 atoms, 6×6×6 k-mesh, 11×11×11 k-mesh for the density of states, spin-polarised): 3.2 min on 16 vCPUs (Intel Xeon)."]}}